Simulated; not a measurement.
{"formula": "Ag3Bi2GeTe6", "space_group": "C2/m", "property": "plasma frequency and Fermi velocity", "method": {"name": "r²SCAN+rVV10", "program": "The DFT code and BoltzTraP2 26.3.1", "known_error": "In our tests on 28 metals, its plasma frequencies missed the measured ones by 13% in the median and were mostly too high, most of all in the magnets Fe and FeSn, at 1.7 and 2.6 times the measured."}, "notes": ["BoltzTraP2 interpolated the bands from 457 irreducible k-points. The sums over the Fermi surface are at 300 K, without spin–orbit coupling. The plasma frequency is Drude's, unscreened. All electrons are taken to have one mean free path λ, which isn't calculated. Correlations that make electrons heavier are left out."], "values": {"plasma_frequency_eV": 3.09, "rms_fermi_velocity_1e5_m_per_s": 6.22, "resistivity_times_mean_free_path_1e-16_ohm_m2": 33.5, "lowest_plasma_frequency_eV": 2.83, "highest_plasma_frequency_eV": 3.47, "resistivity_times_mean_free_path_along_best_axis_1e-16_ohm_m2": 27.9, "resistivity_times_mean_free_path_along_worst_axis_1e-16_ohm_m2": 39.3}, "structure": {"cell": {"a": 18.572, "b": 4.296, "c": 8.519, "beta": 102.3}, "sites": [["Ag", "2a", 0, 0, 0], ["Ag", "4i", 0.3294, 0, 0.6662], ["Bi", "4i", 0.3366, 0, 0.1719], ["Ge", "2c", 0, 0, 0.5], ["Te", "4i", 0.1602, 0, 0.094], ["Te", "4i", 0.1645, 0, 0.5668], ["Te", "4i", 0.4955, 0, 0.7435]], "relaxed_in": "r²SCAN+rVV10", "starting_structure": "a calculated one from the Alexandria database"}, "ground_state": {"method": "r²SCAN+rVV10", "program": "dft", "energy_above_hull_meV_per_atom": 39, "magnetic_order": "none"}, "notes_on_the_results": {"notes": ["The plasma frequency is 3.47 eV at 18° from the normal to the bc plane, 2.93 along b and 2.83 at 18° from c, with a root mean square of 3.09. On their own k-mesh, these sums have 0.26 states per eV and atom at the Fermi level.", "The resistivity times λ is 27.9 × 10⁻¹⁶ Ω m² at 20° from the normal to the bc plane, 35.5 along b and 39.3 at 20° from c, with a harmonic mean of 33.5."]}, "run_times": {"this_property": ["r²SCAN+rVV10 single point with band energies, 5 runs (12 atoms, 162 k-points): from 12 s (bands at 176 k-points) to 57 s (bands at 457 k-points) on 16 vCPUs, summing to 2.8 min.", "BoltzTraP2, band interpolation and Boltzmann transport, 3 runs (12 atoms): from 3 s (6 bands, 69 irreducible k-points) to 4 s (8 bands, 457 irreducible k-points) on 4 vCPUs (Intel Xeon), summing to 11 s.", "Together these used 46 vCPU-minutes."]}}